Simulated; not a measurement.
{"formula": "Hf5ZrCo6", "space_group": "Immm", "property": "magnetocrystalline anisotropy and orbital moments", "method": {"name": "r²SCAN with spin–orbit coupling, in the projected form, by second variation, summed by tetrahedra, without the spins' canting", "program": "dft", "known_error": "On 20 ferromagnetic metals in our tests, given their measured structures and orders, it had the measured easy direction for 16 and the anisotropy constant within a factor of two for 10, but another order can reverse its sign. r²SCAN has no unique form for spins that can tilt. On 60 random magnets with small cells, in the DFT code but with smearing, older PAW data and coarser k-meshes, the spin–orbit part in its multicollinear form, which we trust less, differed from the projected form's by a median of 21%, and had the other sign for 6."}, "notes": ["With so heavy an element, second variation can be a third off a self-consistent result.", "The anisotropy is for 0 K, and includes the dipolar energy. We haven't tested the orbital moments against measurements.", "An element's sites are numbered as they come in the structure.", "The remaining notes are on the crystal's structure and ground state.", "r²SCAN puts the magnetic metals Cr, Fe and Co too low in energy beside many of their compounds, so one that has been made can seem unstable, most of all where that element is among its competing phases.", "r²SCAN can give a metal moments that are too large, or that the real one lacks, and can choose the wrong order."], "caution": "Some of these results are doubtful; see the notes after them.", "values": {"anisotropy_constant_MJ_per_m3": 0.067, "anisotropy_energy_meV_per_magnetic_atom": 0.013, "easy_axis": "b", "hard_axis": "a", "direction_is_clear_of_the_k_point_error": false, "spin_magnetisation_T": 0.36, "orbital_moments_μB": {"spins along b": {"Hf1": -0.01, "Hf2": -0.003, "Hf3": -0.022, "Zr": -0.027, "Co1": 0.064, "Co2": 0.065}, "spins along c": {"Hf1": 0.0, "Hf2": -0.008, "Hf3": -0.022, "Zr": -0.026, "Co1": 0.059, "Co2": 0.067}}}, "structure": {"cell": {"a": 4.492, "b": 6.354, "c": 13.479}, "sites": [["Hf", "2a", 0, 0, 0], ["Hf", "4i", 0, 0, 0.3326], ["Hf", "4j", 0.5, 0, 0.1665], ["Zr", "2d", 0.5, 0, 0.5], ["Co", "4h", 0, 0.2522, 0.5], ["Co", "8l", 0, 0.249, 0.1675]], "relaxed_in": "r²SCAN", "starting_structure": "a calculated one from the Alexandria database"}, "ground_state": {"method": "r²SCAN", "program": "dft", "energy_above_hull_meV_per_atom": 2, "magnetic_order": "ferromagnetic"}, "notes_on_the_results": {"notes": ["Spin–orbit coupling is added to the collinear state by second variation. In r²SCAN the spin moments within atomic spheres are Hf1 −0.19, Hf2 −0.19, Hf3 −0.19, Zr −0.20, Co1 1.47, Co2 1.46 μB.", "The easiest direction comes out as b. Spins along c cost 0.013 meV per magnetic atom more, and along a, the hardest, 0.041. The barrier between the first two is K = 0.067 MJ/m³, to within about 0.214 from the k-points and how they are summed. K is too near its error, so which direction is easier isn't settled.", "In meV per magnetic atom, the energy along c less that along b is made of −0.005 from spin–orbit coupling in second variation with smearing, +0.018 from removing the smearing and +0.000 from the dipolar fields between the atoms (without a sample's shape). Half the change in each element's spin–orbit energy is Hf −0.014, Zr +0.003, Co +0.002. That splits what two elements cause together equally between them, and would add up to the first part if second order were exact. Here the shares add up to −0.009, which is far from it, so they are at best a rough guide to which element causes the anisotropy.", "Orbital moments are means over a site's atoms, projected on orthogonalised (Löwdin) atomic orbitals, in second variation, and positive where parallel to the atom's spin.", "The anisotropy field 2|K|/M would be 0.47 T and the hardness 0.81, but no field, magnetic hardness or energy product is given as a value, since K's sign isn't settled.", "The dipolar part is summed over the spin density of the run without spin–orbit coupling. It leaves out each atom's field on itself, taking an atom to be all the points that lie nearest to it.", "In its projected form, r²SCAN sees the spin density only along the direction that is being tested, so a tilt of the spins away from that direction has no exchange field. Symmetry lets the spins cant when they lie along some of these directions. The projected form leaves out the energy of that canting, which can exceed the whole anisotropy, and reverse its sign.", "The finest k-mesh has 6,561 points. The directions' energies are summed on it by tetrahedra, which have no smearing but converge more slowly with the k-mesh. The density, the spin and orbital moments and the elements' shares have a Gaussian smearing of 0.1 eV. The PAW data and the cutoff, of 561 eV, are the defaults of the DFT code."]}, "run_times": {"this_property": ["r²SCAN single point (12 atoms, 243 k-points, spin-polarised): 81 s on 8 vCPUs (Intel Xeon).", "NumPy and SciPy, dipolar sum over the spin density: 11 s on 8 vCPUs (Intel Xeon).", "r²SCAN single point with force-theorem magnetic anisotropy, continued from the converged state, 2 runs (12 atoms, 243 k-points, spin-polarised): 13 min (1,944-point k-mesh for the non-self-consistent bands) and 26 min (6,561-point k-mesh for the non-self-consistent bands) on 8 vCPUs (Intel Xeon).", "Together these used 5.4 vCPU-hours."]}}